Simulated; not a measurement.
{"step": "Si–N + H₂O → Si–OH + H–N", "site": "one of the stack's own Si–N bonds", "place": "1.5 Å into the amorphous SiO₂ from interface 1, Si(001) under nitrided SiO₂", "stack": "nitrided SiO₂ on Si(001)", "series": ["the reactions of one bond (at Si131–N141, one of the stack's own Si–N bonds) in a stack of nitrided SiO₂ on Si(001), by the reagent", "the step X–Y + H₂O → X–OH + H–Y (X and Y are the bond's own atoms), at the bonds of one interface in a stack of nitrided SiO₂ on Si(001), at interface 1, Si(001) under nitrided SiO₂"], "model": "The clean cell has 262 atoms and is 12.2 × 12.2 Å in the plane. It repeats 18 Å of Si and 12 Å of amorphous SiO₂, with no vacuum. In the plane the Si has r²SCAN's lattice constant (a = 5.444 Å). The film is one small, fully bonded network of about 2.3 g/cm³, which stands in for the glass. It has six N atoms near interface 1 and three near interface 2, but its band edges and permittivity are taken as the pure oxide's. The channel's atoms with one, two and three bonds to O or N number 4, 4 and 2 at interface 1, and 4, 6 and 1 at interface 2. The cell is one of 48 networks that were annealed by switching bonds under a model of springs, with five H atoms on chosen sorts of site. The learned potential PET-MAD relaxed the lowest, and r²SCAN chose among eight for a low energy, a clean gap, a small field in the channel and a usual density. The cell was aged until 47 anneals and pushes with PET-MAD proposed nothing that r²SCAN put 0.01 eV lower. r²SCAN then relaxed its atoms and its period. A real interface has many local structures, and this is only one.", "method": "Plane-wave PAW DFT in our DFT code, with waves that fade out about a cutoff of 510 eV and end at 561, the one k-point (¼, ¼, ¼) and 0.01 eV of Gaussian smearing. A model of springs sketched routes for this step, with its possible partners and the sides from which they meet. A learned potential followed those, and proposed 3 routes. The meta-GGA r²SCAN took a single point at each one's top, and relaxed the ends of each, with all atoms free in a fixed lattice. It ran a climbing-image nudged elastic band of five inner images on 2 of them, and the one with about the lowest top is given, with a preference for the named bonds and for low ends. The screened hybrid HSE06 then relaxed that route's ends and band again. The values in the double range-separated hybrid HISS are single points on HSE06's structures. The values in r²SCAN+rVV10 and the GGA RPBE are single points on r²SCAN's structures. The periodic images of each stage's fitted dipole are removed by this study's own model of layered dielectrics. Every functional's start, top and end were solved with a search for lower electronic states. This is one step at one site of one model, and another mechanism can be lower. The energies have no vibrations, tunnelling or temperature.", "known_errors": "Against 10 measured activation energies of H₂'s reaction with dangling bonds and of the H's loss, with zero-point terms, HSE06 was 0.35 eV off on average (16% of their size). That missed our marks, but beat predicting no change between like cases. The others' mean misses were: HISS 0.36 eV (17%), r²SCAN 0.39 eV (18%). At the Si and Ge of a channel, its barriers counted from H₂ in the gas were on average 0.33 eV too low (21%), and its energies to free an H atom 0.48 eV too high (18%). Some of the measured barriers count from H₂ dissolved in the oxide, which could move that first error by 0.1 eV (6%) either way. Those are all in Si, SiGe, SiC or SiO₂, and no other material's, passivant's or step's energy was checked. In 162 cases drawn at random, a wider search from another seed found a top over 0.1 eV lower in r²SCAN for 11, by up to 1.05 eV (65% of its barrier). In 124 cases, VASP's r²SCAN barrier on the same structures differed by 0.01 eV on average (0.9%).", "conventions": "The reaction energy is the end's less the start's. Each is this route's own local minimum, with the reactants or the products side by side, and their lowest form can lie well under it. Atoms keep their numbers in the clean stack, but for added ones and the site's own H, which follow those, and z runs across the layers. Each near atom is given in one periodic image, so a bond may cross the cell's edge. An IAO charge is an atom's charge in our DFT code's intrinsic atomic orbitals.", "bonds_in_HSE06": {"broken": ["Si131–N141", "O263–H265"], "formed": ["Si131–O263", "N141–H265"]}, "barrier_eV": {"HSE06": 1.24, "HISS": 1.35, "r²SCAN": 1.17, "r²SCAN+rVV10": 1.16, "RPBE": 1.16}, "reverse_barrier_eV": {"HSE06": 1.01, "HISS": 1.16, "r²SCAN": 0.96, "r²SCAN+rVV10": 0.95, "RPBE": 0.87}, "reaction_energy_eV": {"HSE06": 0.23, "HISS": 0.19, "r²SCAN": 0.21, "r²SCAN+rVV10": 0.21, "RPBE": 0.29}, "eV over the neutral site alone and H₂O in the gas": {"start": {"HSE06": 0.7, "HISS": 0.65, "r²SCAN": 0.54, "r²SCAN+rVV10": 0.32, "RPBE": 1.23}, "top": {"HSE06": 1.94, "HISS": 2.0, "r²SCAN": 1.71, "r²SCAN+rVV10": 1.49, "RPBE": 2.39}, "end": {"HSE06": 0.93, "HISS": 0.85, "r²SCAN": 0.74, "r²SCAN+rVV10": 0.54, "RPBE": 1.52}}, "agreement_of_the_functionals": {"spread_of_the_barrier": "0.19 eV, or 15% of HSE06's barrier", "all_give_the_reaction_energy_one_sign": true}, "paths": {"HSE06": {"distance_along_it_angstrom": [0.0, 0.62, 1.37, 2.03, 2.76, 3.71, 4.7], "uncorrected_energy_eV": [0.0, 0.07, 0.29, 0.75, 1.24, 0.39, 0.23], "lengths_angstrom": {"Si131–N141": [1.83, 1.84, 1.88, 2.02, 2.55, 3.16, 3.5], "Si131–O263": [3.21, 3.06, 2.86, 2.39, 2.02, 1.72, 1.69], "N141–H265": [2.69, 2.42, 1.95, 1.75, 1.47, 1.04, 1.04], "O263–H265": [0.97, 0.96, 0.97, 0.98, 1.05, 1.54, 1.48]}}, "r²SCAN": {"distance_along_it_angstrom": [0.0, 0.8, 1.74, 2.64, 3.25, 3.95, 4.71], "uncorrected_energy_eV": [0.0, 0.12, 0.56, 1.17, 0.62, 0.27, 0.2], "lengths_angstrom": {"Si131–N141": [1.83, 1.86, 1.98, 2.58, 2.89, 3.3, 3.51], "Si131–O263": [3.2, 3.03, 2.57, 2.06, 1.79, 1.71, 1.69], "N141–H265": [2.67, 2.25, 1.83, 1.48, 1.06, 1.04, 1.04], "O263–H265": [0.98, 0.96, 0.97, 1.05, 1.48, 1.53, 1.48]}}}, "hydrogen's_vibrations_in_r²SCAN": {"moving_atoms_with_all_others_held": ["H265"], "harmonic_modes_per_cm": {"start": [797, 1193, 3363], "top": [793, 1348, 2107], "end": [688, 1371, 2893]}, "note": "The top's unstable mode needs atoms that are held here, so it isn't among these, and the top's zero-point term keeps a mode too many.", "zero_point_energy_to_add_eV": {"barrier": {"H": -0.068, "D": -0.048}, "reverse_barrier": {"H": -0.044, "D": -0.031}, "reaction_energy": {"H": -0.025, "D": -0.018}}}, "rates": {"about": "Estimates as (kT/h) exp(−barrier/kT), with any zero-point term above, and with no entropy or tunnelling. They are for atoms that already lie as at that end, so the supply of a reactant isn't in them. A barrier under 0.15 eV has none, nor has a path with no top between its ends, or an end that is held or that lies over a dip. The isotope ratio is from the harmonic partition functions of the modes above. An error of 0.1 eV is a factor of 18 at 125 °C, and of 6 at 400 °C.", "forward at 125 °C": {"log10_per_second": {"HSE06": -1.9, "HISS": -3.3, "r²SCAN": -1.0, "r²SCAN+rVV10": -0.9, "RPBE": -0.9}, "spread_in_decades": 2.4, "rate_over_that_with_D_for_every_moving_H": 1.8}, "forward at 400 °C": {"log10_per_second": {"HSE06": 4.4, "HISS": 3.5, "r²SCAN": 4.9, "r²SCAN+rVV10": 5.0, "RPBE": 5.0}, "spread_in_decades": 1.5, "rate_over_that_with_D_for_every_moving_H": 1.4}, "reverse at 125 °C": {"log10_per_second": {"HSE06": 0.7, "HISS": -1.2, "r²SCAN": 1.3, "r²SCAN+rVV10": 1.5, "RPBE": 2.5}, "spread_in_decades": 3.7, "rate_over_that_with_D_for_every_moving_H": 1.5}, "reverse at 400 °C": {"log10_per_second": {"HSE06": 5.9, "HISS": 4.8, "r²SCAN": 6.3, "r²SCAN+rVV10": 6.4, "RPBE": 7.0}, "spread_in_decades": 2.2, "rate_over_that_with_D_for_every_moving_H": 1.2}}, "electrons_in_HSE06": {"gap of Si, eV": 1.13, "start": {"iao_charges": {"O263": -0.76, "H264": 0.37, "H265": 0.37, "Si131": 1.25, "N141": -1.08}}, "top": {"iao_charges": {"O263": -0.73, "H264": 0.38, "H265": 0.36, "Si131": 1.26, "N141": -1.12}}, "end": {"iao_charges": {"O263": -0.82, "H264": 0.39, "H265": 0.32, "Si131": 1.32, "N141": -1.1}}}, "ends_in_HSE06": {"start": [{"atom": "O263", "bonds_angstrom": {"H264": 0.967, "H265": 0.973}, "bond_angles_degrees": [104.9]}, {"atom": "H264", "bonds_angstrom": {"O263": 0.967}}, {"atom": "H265", "bonds_angstrom": {"O263": 0.973}}, {"atom": "Si131", "bonds_angstrom": {"O189": 1.641, "N140": 1.756, "N141": 1.826, "Si130": 2.462}, "bond_angles_degrees": [103.3, 103.8, 106.6, 111.2, 112.3, 119.6]}, {"atom": "N141", "bonds_angstrom": {"Si165": 1.745, "Si184": 1.787, "Si131": 1.826}, "bond_angles_degrees": [107.4, 122.4, 130.1]}], "end": [{"atom": "O263", "bonds_angstrom": {"H264": 0.97, "Si131": 1.687}, "bond_angles_degrees": [110.0]}, {"atom": "H264", "bonds_angstrom": {"O263": 0.97}}, {"atom": "H265", "bonds_angstrom": {"N141": 1.036}}, {"atom": "Si131", "bonds_angstrom": {"O189": 1.639, "O263": 1.687, "N140": 1.746, "Si130": 2.342}, "bond_angles_degrees": [82.7, 97.4, 108.3, 113.7, 122.8, 129.5]}, {"atom": "N141", "bonds_angstrom": {"H265": 1.036, "Si184": 1.685, "Si165": 1.697}, "bond_angles_degrees": [95.3, 98.6, 165.9]}]}, "near_atoms_in_HSE06_angstrom": {"start": {"H265": [-0.42, -1.11, -0.86], "O263": [0.09, -0.46, -1.37], "N141": [-0.27, 0.6, 1.21], "H264": [0.97, -0.46, -0.97], "Si131": [0.97, 1.83, 0.69], "Si165": [-1.8, 1.08, 0.52], "Si184": [0.15, -0.83, 2.2], "O246": [1.66, -1.28, 1.75], "O240": [-1.16, -2.55, -0.46], "O189": [2.39, 1.12, 1.1], "O235": [2.66, -0.86, -0.59], "Si158": [2.81, -0.45, 0.98], "Si126": [-2.25, 1.34, -1.79], "N139": [-0.81, -2.35, 2.25], "O223": [-3.05, 0.2, 1.02], "O230": [-2.1, 2.66, 0.9], "Si130": [1.15, 2.45, -1.68], "Si120": [-0.42, 1.62, -3.18], "Si174": [-1.82, -2.98, 0.97], "N140": [0.77, 3.37, 1.52], "Si119": [0.84, -2.14, -3.09], "Si129": [-0.83, -3.36, -1.93], "O227": [0.28, -0.33, 3.75], "Si121": [2.88, -1.87, -1.88], "Si180": [-3.65, -0.93, 1.99], "Si109": [0.22, -0.27, -4.44], "O233": [-2.88, -0.7, 3.4], "Si176": [0.53, 3.36, 3.25], "Si160": [1.0, 4.92, 0.66], "O195": [2.39, 4.81, -0.16]}, "top, those over 0.1 Å from the start": {"H265": [0.0, 0.0, 0.0], "O263": [0.6, 0.37, -0.78], "N141": [-0.59, 0.34, 1.3], "H264": [1.39, -0.2, -0.88], "Si131": [1.13, 1.96, 0.34], "Si165": [-1.98, 1.04, 0.64], "Si184": [0.02, -0.91, 2.29], "O246": [1.57, -1.21, 1.8], "O240": [-1.07, -2.5, -0.39], "O189": [2.38, 1.16, 0.99], "O235": [2.77, -0.94, -0.51], "N139": [-0.82, -2.48, 2.34], "O223": [-3.38, 0.34, 1.05], "Si130": [1.23, 2.77, -1.89], "Si120": [-0.42, 1.71, -3.14], "N140": [0.76, 3.33, 1.39], "Si129": [-0.79, -3.26, -1.86], "O227": [0.2, -0.41, 3.84], "Si176": [0.53, 3.26, 3.15]}, "end, those over 0.1 Å from the start": {"H265": [-0.23, 0.18, 0.68], "O263": [0.52, 0.95, -0.34], "N141": [-0.96, -0.01, 1.39], "H264": [1.08, 0.3, -0.8], "Si131": [1.48, 2.22, 0.23], "Si165": [-2.16, 0.91, 0.63], "Si184": [-0.08, -1.05, 2.38], "O246": [1.47, -1.04, 1.81], "O240": [-1.07, -2.58, -0.34], "O189": [2.59, 1.3, 1.01], "O235": [2.56, -0.82, -0.53], "Si158": [2.7, -0.34, 1.02], "N139": [-0.82, -2.65, 2.42], "O223": [-3.6, 0.31, 1.05], "O230": [-2.22, 2.54, 0.97], "Si130": [1.4, 2.89, -2.01], "Si120": [-0.36, 1.75, -3.09], "N140": [0.88, 3.42, 1.35], "Si129": [-0.8, -3.26, -1.84], "O227": [0.09, -0.52, 3.91], "Si180": [-3.84, -0.99, 1.99], "Si109": [0.24, -0.16, -4.36], "O233": [-2.99, -0.78, 3.36], "Si176": [0.63, 3.25, 3.09], "Si160": [1.03, 5.06, 0.63], "O195": [2.41, 5.03, -0.2]}}, "other_routes_in_r²SCAN": ["Its top lies 0.13 eV over the given one's."], "run_times": ["r²SCAN relaxation in our DFT code (262 atoms): 54 s on 16 vCPUs (AMD EPYC).", "r²SCAN single point with a search for lower states in our DFT code, 4 runs (262 to 265 atoms): 115 to 243 s each on 16 vCPUs (AMD EPYC, Intel Xeon).", "sketches of the reaction's routes from a model of springs: 4 s on 2 vCPUs (Intel Xeon).", "searches for saddles and their ends with a learned potential, and not DFT (265 atoms): 42 s on one shared H100.", "r²SCAN single point in our DFT code, 3 runs (265 atoms): 47 to 111 s each on 16 vCPUs (AMD EPYC, Intel Xeon).", "r²SCAN relaxation of a reaction's end in our DFT code, 6 runs (265 atoms): 95 to 547 s each on 16 vCPUs (AMD EPYC 9755, AMD EPYC 9R45, Intel Xeon, Intel Xeon 6975P-C).", "r²SCAN elastic band in our DFT code, 2 runs (265 atoms): 1,403 to 2,559 s each on 16 vCPUs (Intel Xeon).", "HSE06 relaxation in our DFT code (262 atoms): 19 s on one H200.", "HSE06 single point with a search for lower states in our DFT code (262 atoms): 33 s on one H200.", "HSE06 relaxation of a reaction's end in our DFT code, 2 runs (265 atoms): 209 to 401 s each on 16 vCPUs (AMD EPYC, Intel Xeon).", "HSE06 elastic band in our DFT code (265 atoms): 3,363 s on 32 vCPUs (Intel Xeon).", "HSE06 single point with a search for lower states in our DFT code, 3 runs (265 atoms): 37 to 48 s each on one H100.", "HISS single point with a search for lower states in our DFT code, 3 runs (265 atoms): 50 to 74 s each on one H100.", "HISS single point with a search for lower states in our DFT code (262 atoms): 62 s on one H200.", "RPBE single point with a search for lower states in our DFT code, 4 runs (262 to 265 atoms): 96 to 327 s each on 16 vCPUs (AMD EPYC, AMD EPYC 9755, Intel Xeon).", "r²SCAN+rVV10 single point with a search for lower states in our DFT code, 4 runs (262 to 265 atoms): 92 to 344 s each on 16 vCPUs (AMD EPYC, AMD EPYC 9755, Intel Xeon).", "r²SCAN displacements of hydrogen in our DFT code, 3 runs (265 atoms): 152 to 413 s each on 16 vCPUs (AMD EPYC, Intel Xeon)."]}